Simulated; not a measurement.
{"formula": "CdTe", "space_group": "F-43m", "property": "the elastic constants, and the bulk, shear and Young's moduli", "method": {"name": "small strains, starting from the crystal as relaxed in vdW-DF2", "program": "VASP 6.6.1", "run_in": "vdW-DF2", "as_run": ["VASP strained the relaxed crystal, in vdW-DF2."], "in_general": "The cell is strained slightly along each independent direction, its atoms are relaxed, and the elastic constants are read from the stresses, in the ground state's own method and magnetic order. The moduli are Hill's means for a dense polycrystal at 0 K. They say how a perfect crystal gives at first, and nothing of when it yields or breaks. Our DFT code, VASP or ABINIT gives the forces and stresses, and our own scripts fit the constants to them. Outside our DFT code they also relax the atoms, and they correct VASP's stress for its cutoff."}, "notes": ["VASP strained the relaxed crystal, in vdW-DF2."], "values": {"bulk_modulus_in_GPa": 29, "shear_modulus_in_GPa": 11, "Young's_modulus_in_GPa": 29}, "structure": {"cell": {"a": 6.803}, "sites": [["Cd", "4a", 0, 0, 0], ["Te", "4c", 0.25, 0.25, 0.25]], "relaxed_in": "vdW-DF2", "starting_structure": "a measured one from the Crystallography Open Database"}, "notes_on_the_results": {"notes": ["Elastic constants in GPa (atoms relaxed under strains of about 2%): C₁₁ = 37.9, C₁₂ = 24.7, C₄₄ = 15.4.", "A polycrystal, by Hill's mean: bulk modulus 29.1 GPa, shear modulus 11.0 GPa, Young's modulus 29.2 GPa, Poisson's ratio 0.33."]}, "run_times": {"this_calculation": ["The learned potential PET-OMat, finite-difference Hessian to precondition DFT's relaxation, 2 runs (2 atoms): 7 s each on 4 vCPUs (AMD EPYC).", "VASP, vdW-DF2 relaxation in a fixed cell for the elastic constants, 2 runs (2 atoms, 17×17×17 k-mesh, 3 steps): 3.4 to 4.7 min each on 16 vCPUs (AMD EPYC).", "Together these used 2.2 vCPU-hours."]}}